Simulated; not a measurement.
{"formula": "SmPO4", "space_group": "P2_1/c", "property": "the electronic and static permittivities, Born charges and optical vibrations at Γ", "method": {"name": "a repeat of the dielectric response, starting from the crystal as relaxed in r²SCAN", "program": "VASP 6.6.1", "run_in": "r²SCAN", "the_first_calculation_was_run_in": "r²SCAN", "as_run": ["VASP calculated the response to a field from finite fields, and the vibrations at Γ from displacements in r²SCAN, for the crystal as our DFT code relaxed it."], "by_quantity": ["birefringence: r²SCAN, of the electrons alone, at long wavelengths; in size", "refractive index: r²SCAN, of the electrons alone, at long wavelengths"], "the_first_calculation_in_general": "Perturbation theory gives the electronic permittivity and, except in most magnets, the Born charges. Where it can't take the ground state's functional, another stands in. Harmonic vibrations give the ions' part. Against measurements, r²SCAN's electronic permittivity was typically 5% off (HSE06's 2%), at worst 31% high or 66% low, and the top frequency 3%. Across 120 crystals, r²SCAN's static permittivity was typically 4% off below 20, and 21% above. Our DFT code gives the electrons' response and force constants. A repeat uses VASP. Our own scripts take slopes where runs give only forces or Berry phases, impose symmetry and sum rules, find the modes, and apply Gonze and Lee's formulas.", "caveats": ["VASP's response to a field is on a fixed k-mesh, and unlike our DFT code's has no test of its own error.", "Our PAW files hold the 4f electrons of Sm in the core, as those of a trivalent ion, so its 4f moments and levels are left out unless a method treats that shell by name."]}, "notes": ["VASP calculated the response to a field from finite fields, and the vibrations at Γ from displacements in r²SCAN, for the crystal as our DFT code relaxed it.", "VASP's response to a field is on a fixed k-mesh, and unlike our DFT code's has no test of its own error. We set its finite fields up to 2.5 times as strong as those from which VASP warns of tunnelling.", "The f projector that our DFT code uses for Sm was set by agreement with VASP, so the two codes aren't wholly independent here."], "structure": {"cell": {"a": 6.35, "b": 6.899, "c": 8.049, "beta": 126.07}, "sites": [["Sm", "4e", 0.1846, 0.1559, 0.2824], ["P", "4e", 0.3104, 0.6615, 0.1975], ["O", "4e", 0.1183, 0.6656, 0.6174], ["O", "4e", 0.1878, 0.5034, 0.2501], ["O", "4e", 0.3396, 0.6025, 0.0277], ["O", "4e", 0.4097, 0.2109, 0.1223]], "relaxed_in": "r²SCAN", "starting_structure": "a measured one from the Crystallography Open Database"}, "values": {"electronic_permittivity": 3.31, "static_permittivity": 11.1, "refractive_index": 1.82, "birefringence": 0.067, "lowest_optical_vibration_at_Γ_in_cm⁻¹": 88, "highest_vibration_at_Γ_without_the_longitudinal_shift_in_cm⁻¹": 1101, "highest_vibration_at_Γ_with_the_longitudinal_shift_in_cm⁻¹": 1179}, "notes_on_the_results": {"notes": ["Electronic permittivity ε∞, with the ions held: 3.23 along b, and from 3.23 to 3.48 in the plane of a and c, with a mean of 3.31. Well below the gap and above the vibrations, the mean gives a refractive index of 1.820, and the birefringence is 0.067.", "Born charges in e, as means over directions: Sm +4.09, P +3.59 (principal values +3.26, +3.39 and +4.11), O1 −1.94 (principal values −2.56, −1.75 and −1.50), O2 −1.93 (principal values −2.81, −1.91 and −1.07), O3 −1.93 (principal values −2.70, −1.84 and −1.24), O4 −1.89 (principal values −2.65, −1.95 and −1.06).", "Static permittivity, with the ions free and the cell held: 9.85 along b, and from 10.4 to 13.0 in the plane of a and c, with a mean of 11.1. Of the 7.76 that the ions add to the mean, 1.23 comes from the vibration at 207 cm⁻¹ (kinetic energy 62% O and 32% Sm), 1.21 from that at 167 cm⁻¹ (63% O, 26% Sm and 11% P) and 1.19 from that at 187 cm⁻¹ (63% O and 28% Sm). The lowest vibration that adds 0.1 or more is at 93 cm⁻¹ (85% Sm and 11% O), and adds 0.12. The polar vibrations' mean frequency, weighted by what each adds and taken over inverse squares, is 183 cm⁻¹.", "Optical vibrations at Γ, without the longitudinal shift, run from 88 to 1101 cm⁻¹, and number 69. The lowest one's kinetic energy is 76% Sm and 21% O, and the highest one's 59% O and 41% P. With the field that a long polar wave brings, the highest frequency in any direction is 1179 cm⁻¹."]}, "run_times": {"this_calculation": ["VASP, r²SCAN finite-field permittivity and Born charges with their ground state (24 atoms, 3×3×3 k-mesh): 15 min on 16 vCPUs (AMD EPYC).", "VASP, r²SCAN forces in one displaced cell for Γ phonons, 36 runs (24 atoms, 36 k-points): 1.9 to 5.4 min each on 16 vCPUs, summing to 1.7 h.", "Together these used 31 vCPU-hours."]}}